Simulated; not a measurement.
{"material": "amorphous Al₄₃Ge₂₉P₁₉Si₉ oxide", "family": "silicate glasses and oxynitrides", "design": {"base": "Al", "second": "Si", "second_percent": 9, "third": "Ge", "third_percent": 29, "fourth": "P", "fourth_percent": 19, "nitrogen": 0}, "nominal_atomic_percent": {"Al": 14.93, "Ge": 10.07, "O": 65.28, "P": 6.6, "Si": 3.12}, "method": "One cell of this glass, which learned potentials quenched from the melt and DFT then relaxed. One cell's values scatter about the glass's. Springs kept the hot anions from pairing. So fast a quench leaves more disorder than a real glass has, and the composition may really crystallise or unmix. VASP then calculated the cells in r²SCAN+rVV10 at one k-point, without spin. A cell counts as relaxed if no force is over 0.15 eV/Å. A learned potential proposes how the ions follow a strain or a field, and directions in which it slides are pinned. That can leave one cell's modulus a fifth too high. The moduli are Voigt's averages, an upper bound. Neighbours are counted within 1.32 times the cation's usual distance to its three nearest anions, and their means are over the cations. The mean bond length averages each kind of bond's median. The formation energy is from the elements' crystals and molecules, whose runs had their own cutoff and k-meshes, with no correction. The electrons' responses are plain r²SCAN's. The spectrum is of independent electrons on a finer mesh, with the empty bands raised by HSE06's shift. Tauc's line is fitted where α is 30,000 to 200,000 per cm, and no gap is given where it ends well below the cells' lowest transitions. The index is at 633 nm, from ε∞ in a finite field, with that spectrum's dispersion.", "check_against_measurements": {"summary": "Against measurements on dense films and bulk glasses of oxides and oxynitrides, this method's mean error, and its root-mean-square error in a change, were: density 1% low and 5% (45 cases); Young's modulus 18% low and 21% (29 cases); index 1% high and 3% (34 cases); dielectric constant κ 3% low and 37% (76 cases); Tauc gap 13% low and 23% (31 cases, and 1 with no value). Over amorphous materials of all sorts, they were 1% high and 2% for 50 bond lengths, and 1% high and 13% for 53 coordination numbers. No formation energy or thermal conductivity was compared.", "properties": {"density": {"bar": "met", "least_change_taken_as_resolved": "12%"}, "Young's modulus": {"bar": "missed, with an error in a change of 21% (23% among films), against a bar of 11% and 64% for predicting no change", "least_change_taken_as_resolved": "26%"}, "refractive index": {"bar": "missed, with an error in a change of 4.1% among films, against a bar of 3.5% and 19% for predicting no change", "least_change_taken_as_resolved": "7%"}, "dielectric constant κ": {"bar": "missed, with an error in a change of 37% (45% among films), against a bar of 15% and 90% for predicting no change", "least_change_taken_as_resolved": "45%"}, "Tauc gap": {"bar": "missed, with an error in a change of 23%, against a bar of 9% and 39% for predicting no change", "least_change_taken_as_resolved": "26%"}, "mean bond length": {"bar": "missed, with an error in a change of 2.7% among films, against a bar of 2% and 22% for predicting no change", "least_change_taken_as_resolved": "4%"}, "mean coordination number": {"bar": "missed, with an error in a change of 13% (15% among films), against a bar of 10% and 69% for predicting no change", "least_change_taken_as_resolved": "17%"}}}, "atoms_in_the_cell": {"Al": 15, "Ge": 10, "O": 66, "P": 7, "Si": 3}, "density_g_per_cm3": 2.988, "youngs_modulus_gpa": 60.341, "mean_coordination": 4.114, "mean_bond_length_angstrom": 1.704, "formation_energy_ev_per_atom": -2.556, "static_dielectric_constant": 6.282, "refractive_index": 1.577, "tauc_gap_ev": 5.219, "bulk_modulus_gpa": 46.788, "shear_modulus_gpa": 23.478, "electronic_dielectric_constant": 2.451, "hse06_gap_between_levels_at_gamma_ev": 4.685, "failures": [], "structure_from_the_learned_potential": {"cubic_cell_side_angstrom": 11.132, "positions_angstrom": {"Al": [[8.129, 9.321, 1.301], [6.594, 3.722, 3.046], [2.867, 3.917, 9.551], [9.323, 6.43, 10.87], [1.446, 0.567, 1.459], [10.686, 4.613, 9.234], [9.976, 1.067, 5.395], [9.753, 0.954, 2.1], [3.767, 0.618, 9.152], [3.074, 2.971, 5.586], [5.555, 5.95, 5.049], [10.99, 5.574, 3.999], [6.855, 9.061, 5.775], [2.32, 8.451, 6.955], [0.518, 10.271, 3.944]], "Ge": [[7.683, 3.702, 9.151], [6.31, 5.846, 10.589], [5.405, 7.959, 8.302], [3.505, 10.969, 6.309], [9.411, 1.038, 8.4], [9.875, 9.944, 10.537], [4.036, 8.225, 4.644], [7.214, 0.538, 3.911], [5.191, 10.005, 2.456], [1.402, 6.931, 9.318]], "O": [[1.361, 6.144, 3.42], [5.089, 8.867, 9.831], [10.303, 4.231, 3.088], [3.102, 5.197, 1.939], [6.624, 2.076, 3.57], [3.6, 3.759, 0.015], [10.629, 3.967, 7.622], [2.776, 10.408, 9.761], [9.391, 8.383, 0.039], [6.57, 4.106, 10.414], [7.023, 9.758, 11.089], [4.902, 5.887, 0.503], [8.996, 0.846, 3.754], [9.66, 6.674, 4.105], [2.258, 10.372, 3.656], [2.603, 1.981, 9.413], [2.404, 5.571, 9.245], [2.805, 3.974, 4.244], [6.708, 3.644, 7.657], [5.205, 3.808, 1.934], [9.899, 5.054, 0.775], [4.302, 0.725, 7.533], [7.972, 4.149, 2.047], [9.717, 2.548, 1.381], [5.334, 0.255, 9.98], [7.635, 6.669, 0.145], [5.233, 5.459, 6.714], [2.597, 1.508, 2.33], [8.452, 8.598, 5.083], [9.071, 10.628, 9.186], [3.834, 7.88, 7.653], [9.276, 10.743, 0.948], [3.09, 1.23, 5.086], [1.033, 7.732, 7.869], [2.172, 10.194, 7.028], [4.694, 10.045, 0.783], [6.555, 4.884, 4.264], [1.722, 3.249, 6.702], [10.925, 6.299, 9.863], [10.557, 8.931, 3.642], [0.314, 5.026, 5.592], [0.142, 0.309, 2.581], [6.889, 10.757, 5.288], [8.426, 8.21, 2.6], [0.844, 3.58, 9.897], [4.698, 3.12, 6.217], [2.066, 8.077, 10.547], [4.496, 9.834, 5.43], [1.854, 10.043, 0.919], [0.0, 1.351, 8.659], [3.995, 6.28, 4.201], [10.718, 2.665, 5.476], [5.763, 7.719, 5.16], [4.496, 8.528, 2.947], [8.92, 1.046, 6.781], [0.725, 1.233, 0.053], [4.676, 0.303, 3.25], [5.98, 6.455, 9.002], [8.936, 4.943, 9.413], [6.661, 8.8, 7.489], [0.403, 9.831, 9.997], [8.523, 2.21, 9.375], [2.439, 8.04, 5.269], [4.347, 3.904, 8.535], [6.951, 10.396, 2.502], [0.035, 11.023, 5.371]], "P": [[0.281, 3.71, 6.331], [4.231, 4.599, 1.104], [1.822, 9.6, 10.608], [5.598, 10.041, 10.651], [9.277, 8.124, 3.892], [5.225, 4.053, 7.307], [9.464, 4.018, 1.836]], "Si": [[0.974, 1.949, 9.793], [3.107, 0.597, 3.535], [2.757, 5.407, 3.539]]}}, "structure_relaxed_by_dft": {"cubic_cell_side_angstrom": 11.141, "positions_angstrom": {"Al": [[8.14, 9.307, 1.284], [6.596, 3.719, 3.041], [2.878, 3.921, 9.561], [9.328, 6.436, 10.867], [1.447, 0.578, 1.46], [10.693, 4.626, 9.245], [9.974, 1.066, 5.397], [9.757, 0.945, 2.101], [3.771, 0.622, 9.166], [3.073, 2.971, 5.593], [5.553, 5.953, 5.047], [10.989, 5.572, 4.006], [6.852, 9.067, 5.768], [2.316, 8.46, 6.966], [0.516, 10.286, 3.948]], "Ge": [[7.695, 3.729, 9.148], [6.323, 5.849, 10.614], [5.41, 7.954, 8.309], [3.518, 10.972, 6.316], [9.428, 1.047, 8.4], [9.888, 9.951, 10.544], [4.032, 8.225, 4.65], [7.216, 0.527, 3.908], [5.191, 10.001, 2.454], [1.41, 6.941, 9.341]], "O": [[1.353, 6.138, 3.421], [5.104, 8.879, 9.834], [10.307, 4.245, 3.076], [3.108, 5.184, 1.947], [6.638, 2.068, 3.542], [3.608, 3.765, 0.016], [10.65, 3.97, 7.636], [2.78, 10.422, 9.769], [9.384, 8.384, 0.02], [6.585, 4.104, 10.428], [7.023, 9.774, 11.105], [4.907, 5.884, 0.52], [9.006, 0.835, 3.757], [9.679, 6.691, 4.116], [2.257, 10.388, 3.668], [2.61, 1.994, 9.415], [2.403, 5.569, 9.251], [2.799, 3.965, 4.243], [6.709, 3.666, 7.656], [5.208, 3.805, 1.934], [9.89, 5.036, 0.756], [4.31, 0.724, 7.544], [7.977, 4.154, 2.054], [9.717, 2.545, 1.396], [5.335, 0.254, 9.992], [7.643, 6.673, 0.174], [5.233, 5.474, 6.719], [2.593, 1.519, 2.341], [8.442, 8.61, 5.059], [9.078, 10.652, 9.199], [3.831, 7.896, 7.667], [9.287, 10.74, 0.957], [3.11, 1.235, 5.091], [1.036, 7.746, 7.89], [2.17, 10.206, 7.027], [4.694, 10.046, 0.779], [6.541, 4.867, 4.274], [1.717, 3.249, 6.699], [10.942, 6.304, 9.889], [10.56, 8.949, 3.65], [0.299, 5.018, 5.595], [0.142, 0.306, 2.579], [6.891, 10.768, 5.297], [8.457, 8.208, 2.587], [0.837, 3.585, 9.906], [4.689, 3.136, 6.235], [2.095, 8.095, 10.559], [4.509, 9.835, 5.434], [1.868, 10.066, 0.922], [0.017, 1.346, 8.65], [3.985, 6.275, 4.213], [10.718, 2.661, 5.491], [5.769, 7.719, 5.148], [4.469, 8.53, 2.945], [8.92, 1.053, 6.782], [0.73, 1.232, 0.045], [4.681, 0.299, 3.243], [5.984, 6.45, 9.021], [8.943, 4.984, 9.401], [6.668, 8.783, 7.48], [0.412, 9.826, 10.018], [8.569, 2.249, 9.374], [2.43, 8.05, 5.276], [4.358, 3.923, 8.547], [6.957, 10.379, 2.511], [0.029, 11.036, 5.373]], "P": [[0.274, 3.706, 6.339], [4.234, 4.596, 1.107], [1.835, 9.615, 10.622], [5.601, 10.049, 10.66], [9.286, 8.135, 3.888], [5.224, 4.071, 7.317], [9.463, 4.017, 1.831]], "Si": [[0.978, 1.955, 9.794], [3.113, 0.603, 3.54], [2.752, 5.402, 3.542]]}}, "run_times": ["melt and quench on the learned potential PET-MAD-S 1.6 (with VASP's single points, to correct its pressure), 6 runs (98 to 103 atoms): 7,065 to 11,430 s each on 4 vCPUs (AMD EPYC).", "r²SCAN+rVV10 relaxation in VASP, 6 runs (98 to 103 atoms): 486 to 779 s each on 16 vCPUs (AMD EPYC, Intel Xeon).", "r²SCAN response to a field in VASP, 4 runs (101 to 103 atoms): 1,489 to 2,395 s each on 16 vCPUs (AMD EPYC, Intel Xeon).", "r²SCAN+rVV10 force constants in VASP, 4 runs (101 to 103 atoms): 1,213 to 1,364 s each on 16 vCPUs (AMD EPYC, Intel Xeon).", "r²SCAN+rVV10 elastic constants in VASP, 5 runs (98 to 103 atoms): 1,614 to 2,732 s each on 16 vCPUs (AMD EPYC).", "HSE06 levels in VASP, 4 runs (101 to 103 atoms): 233 to 321 s each on 16 vCPUs (AMD EPYC, Intel Xeon).", "r²SCAN optical spectrum in VASP, 4 runs (101 to 103 atoms): 643 to 957 s each on 16 vCPUs (AMD EPYC, Intel Xeon).", "r²SCAN response to a field in VASP (again, by damped steps, as the Born charges had missed their sum rule), 2 runs (101 to 103 atoms): 2,344 to 3,270 s each on 16 vCPUs (AMD EPYC, Intel Xeon).", "r²SCAN+rVV10 elastic constants in VASP, with no result: 1,780 s on 16 vCPUs (AMD EPYC)."]}